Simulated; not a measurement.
{"formula": "Mg2Bi", "space_group": "I4/mmm", "property": "relaxed structure and formation energy", "method": {"name": "r²SCAN", "program": "dft", "known_error": "On compounds other than oxides and halides in our tests, it missed measured formation enthalpies by 0.06 eV per atom and volumes by 1.6% on average. Its competing phases and elements may have used any of our builds. Put on one zero, their energies agreed within 0.13 meV per atom in nine of ten, but about one magnetic run in fifty ended in another state."}, "notes": ["A learned potential took the relaxation's first steps, and DFT finished it. No distortion of lower symmetry was looked for, except any that an order of spins or orbitals brings, so the crystal may be unstable against one.", "The values with spin–orbit coupling rest on a further run, with no atom moved. All the others leave it out. In our tests on four compounds of Pb, formation energies lay 0.12 eV per atom below measured enthalpies on average without the coupling, and 0.03 below with it.", "The hull is built from a list of measured and predicted phases of these elements, in the same method. Most of those were relaxed by a learned potential and then loosely by DFT, which in a few left the potential's cell as it was.", "Without spin–orbit coupling, which lowers free atoms of Tl, Pb, Bi and Po, the cohesive energy is too high.", "The states at the Fermi level are averaged over about 0.1 eV.", "A label such as Mg1 counts that element's sites, in the structure's order.", "The formation energy is relative to hcp Mg and rhombohedral Bi."], "values": {"formation_energy_eV_per_atom": -0.218, "energy_above_hull_meV_per_atom": 53, "cohesive_energy_eV_per_atom": 2.12, "band_gap_eV": 0.0, "states_at_fermi_level_per_eV_per_atom": 0.21, "unenhanced_sommerfeld_coefficient_mJ_per_K2_per_mol_of_atoms": 0.5, "density_g_per_cm3": 5.69, "volume_Å3_per_atom": 25.05, "magnetic_order": "none", "formation_energy_with_spin_orbit_eV_per_atom": -0.195, "band_gap_with_spin_orbit_eV": 0.0, "states_at_fermi_level_with_spin_orbit_per_eV_per_atom": 0.24, "dimensions_of_bonding": 3, "is_polar": false, "nearest_neighbours_Å": {"Mg–Bi": 2.99}, "neighbours": {"Mg1": "4 Bi at 3.11 Å and 8 Mg (4 at 3.17 and 4 at 3.23 Å)", "Mg2": "5 Bi (1 at 2.99 and 4 at 3.18 Å) and 4 Mg at 3.23 Å", "Bi": "9 Mg (1 at 2.99, 4 at 3.11 and 4 at 3.18 Å)"}, "lowest_mixture_of_other_formulas": [{"formula": "Mg3Bi2", "space_group": "Ia-3", "share_of_atoms": 0.833, "formation_energy_eV_per_atom": -0.324, "structure_is_from": "the Materials Project"}, {"formula": "Mg", "share_of_atoms": 0.167}], "energy_above_that_mixture_meV_per_atom": 53}, "structure": {"cell": {"a": 4.49, "c": 14.91}, "sites": [["Mg", "4c", 0, 0.5, 0], ["Mg", "4e", 0, 0, 0.1556], ["Bi", "4e", 0, 0, 0.3558]], "relaxed_in": "r²SCAN", "before_relaxation": {"source": "a guess, made by putting other elements into another crystal's structure, and relaxing or resizing it with learned potentials", "space_group": "I4/mmm", "cell": {"a": 4.481, "c": 14.849}, "sites": [["Mg", "4c", 0, 0.5, 0], ["Mg", "4e", 0, 0, 0.1597], ["Bi", "4e", 0, 0, 0.3584]]}}, "notes_on_the_results": {"notes": ["Learned potentials relaxed some other structures of this formula and put them higher, and DFT didn't calculate them. The nearest is in space group C2/m, and is estimated to lie about 120 meV per atom higher.", "The relaxed crystal is itself among the listed phases, one built by analogy with a form of Ca₂Bi.", "No moments survive from a start with parallel spins.", "Its electrons could fill whole bands, but these overlap the next by at least 1.26 eV."]}, "run_times": {"relaxation_and_ground_state": ["The learned potential PET-MAD, first guess at the structure, which DFT may not use (6 atoms): 15 s on 4 vCPUs (AMD EPYC).", "r²SCAN single point, 4 runs (6 atoms): from 9 s (243 k-points, light settings) to 16 s (576 k-points) on 4 vCPUs (Intel Xeon), summing to 51 s.", "r²SCAN relaxation (6 atoms, 243 k-points, 6 steps): 14 s on 4 vCPUs (Intel Xeon).", "r²SCAN single point with band energies (6 atoms, 288 k-points, bands at 172 k-points): 18 s on 4 vCPUs (Intel Xeon).", "r²SCAN single point with density of states (6 atoms, 147 k-points, 1,176-point k-mesh for the density of states): 23 s on 4 vCPUs (Intel Xeon).", "r²SCAN+SOC single point with density of states (6 atoms, 147 k-points, 1,176-point k-mesh for the density of states): 13 s on 16 vCPUs (AMD EPYC).", "Together these used 12 vCPU-minutes."]}}